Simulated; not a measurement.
{"formula": "Tl2CuICl3", "space_group": "Immm", "property": "magnetic ground state among collinear orders", "method": {"name": "r²SCAN+rVV10", "program": "dft", "known_error": "On oxides and halides that come out as metals without a U in our tests, it told rightly whether a magnet has a net moment or is an antiferromagnet in 25 of 44, and gave moments to 32 of 38 that have no magnetic order. Its competing phases and elements may have used any of our builds. Put on one zero, their energies agreed within 0.13 meV per atom in nine of ten, but about one magnetic run in fifty ended in another state."}, "notes": ["The moments are spins alone, and a site's is that within a sphere whose radius is about 0.4 of its atom's shortest bond.", "A label such as Cl1 counts that element's sites, in the structure's order.", "The values with spin–orbit coupling rest on a further run, with no atom moved and the spins started along c. All the others leave it out.", "r²SCAN binds monovalent Cu in halides too weakly against divalent Cu and the metal, by 0.3 to 0.5 eV for each Cu atom in our tests against measurement. So it makes the real CuCl, CuBr and CuI unstable, and halides with less Cu too stable.", "Without a U, r²SCAN+rVV10 can turn an insulating oxide or halide with moments into a metal.", "r²SCAN+rVV10 can give a metal moments that are too large, or that the real one lacks, and can choose the wrong order."], "caution": "Some of these results are doubtful; see the notes after them.", "values": {"magnetic_order": "antiferromagnetic", "kind_of_order_is_decided_in_this_method": false, "net_moment_μB_per_formula_unit": 0.0, "site_moments_μB": {"Cu": [0.43, -0.43], "I": [0.07, -0.07], "Cl1": [0.07, -0.07], "Cl2": [0.08, -0.08]}, "with_spin_orbit": {"sizes_of_spin_moments_μB": {"Cu": 0.46}}, "without_it_on_the_same_k_points": {"sizes_of_spin_moments_μB": {"Cu": 0.47}}, "list_of_orders": [{"order": "the ground state's order (spins opposed in none of the Cu–Cu pairs at 4.88 Å, none at 5.37 Å and half at 8.56 Å)", "energy_meV_per_magnetic_atom": -2.6}, {"order": "spins opposed in none of the Cu–Cu pairs at 4.88 Å, none at 5.37 Å and all at 8.56 Å", "energy_meV_per_magnetic_atom": -1.4}, {"order": "parallel spins", "energy_meV_per_magnetic_atom": 0}, {"order": "spins opposed in none of the Cu–Cu pairs at 4.88 Å, half at 5.37 Å and 3/4 at 8.56 Å", "energy_meV_per_magnetic_atom": 5.2}, {"order": "spins opposed in all of the Cu–Cu pairs at 4.88 Å, all at 5.37 Å and half at 8.56 Å (0.2 μB on Cu)", "energy_meV_per_magnetic_atom": 41}]}, "structure": {"cell": {"a": 5.369, "b": 4.884, "c": 15.505}, "sites": [["Tl", "4i", 0, 0, 0.3511], ["Cu", "2a", 0, 0, 0], ["I", "2b", 0, 0.5, 0.5], ["Cl", "2d", 0.5, 0, 0.5], ["Cl", "4i", 0, 0, 0.1531]], "relaxed_in": "r²SCAN+rVV10", "starting_structure": "a calculated one from the Alexandria database"}, "ground_state": {"method": "r²SCAN+rVV10", "program": "dft", "energy_above_hull_meV_per_atom": 85}, "notes_on_the_results": {"notes": ["By their coarse meshes of k-points, the list's energies can be several meV off.", "The crystal's relaxation moved far from the starting structure.", "The magnetic order is undecided, since the lowest states are too close to rank with confidence. One of them has a net moment of 0.8 μB per formula unit, and the values are for another. Spins are parallel out to 7.26 Å, and opposed in half of the Cu–Cu pairs at 8.56 Å and in none at 9.77 Å. The spins form (001) layers 7.8 Å apart, two up and two down. The pairs that I or Cl bridges at over 140° are Cu–Cl–Cu at 4.88 Å (180°), all parallel; and Cu–I–Cu at 5.37 Å (180°), all parallel.", "This is the lowest state found from 12 collinear starts. The list's distances and energies, per Cu, are from rougher runs with fewer k-points, on the structure relaxed from parallel spins. With the two compared states relaxed and with the full k-points, this state lies 1.2 meV per Cu below parallel spins. The list leaves out further states, from +23 up."]}}